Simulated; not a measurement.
{"formula": "KH3Se2O6", "space_group": "Pbcn", "property": "the gap, split-off energies, and Rashba and valley splittings of an insulator", "method": {"name": "a study of the band edges with spin–orbit coupling, starting from the crystal as relaxed in r²SCAN+rVV10", "program": "dft", "settings": {"functional": "r2SCAN"}, "run_in": "r²SCAN with spin–orbit coupling", "as_run": ["The DFT code calculated the crystal again in r²SCAN with spin–orbit coupling, self-consistently and with no atom moved."], "in_general": "The DFT code finds the band edges self-consistently with spin–orbit coupling, on the ground state's structure. A Rashba or other linear coefficient is half the slope at which the spins' branches part, from where time reversal joins them. In r²SCAN, split-off energies lie typically 5% under the measurements in Carrier and Wei (arXiv:cond-mat/0403409). One giant Rashba splitting matches Sakano's photoemission (arXiv:1205.3005). The gaps are too narrow. The DFT code gives the levels and spins. Our own scripts take their differences and slopes, and take the crystal field out of a split-off energy by Hopfield's model.", "caveats": ["In the real crystal, the H of each of the shortest hydrogen bonds lies in one of two places at random. Here it lies midway between them."]}, "notes": ["The DFT code calculated the crystal again in r²SCAN with spin–orbit coupling, self-consistently and with no atom moved.", "The crystal has an inversion, which with time reversal keeps every level twofold, so no band's spins are split."], "structure": {"cell": {"a": 15.927, "b": 6.075, "c": 6.246}, "sites": [["K", "4c", 0, 0.1815, 0.25], ["H", "4c", 0, 0.62, 0.25], ["H", "8d", 0.1751, 0.0649, 0.5356], ["Se", "8d", 0.1505, 0.3208, 0.7971], ["O", "8d", 0.0638, 0.3894, 0.6443], ["O", "8d", 0.1124, 0.1091, 0.9359], ["O", "8d", 0.2103, 0.1889, 0.5973]], "relaxed_in": "r²SCAN+rVV10", "starting_structure": "a calculated one from the Materials Project"}, "values": {"band_gap_with_spin–orbit_coupling_in_r²SCAN_in_eV": 5.04, "split-off_energy_of_the_valence_edge_in_r²SCAN_in_eV": null, "spin_splitting_at_the_valence_edge_in_r²SCAN_in_meV": 0, "linear_coefficient_of_the_valence_edge's_spin_splitting_in_r²SCAN_in_eV_Å": 0, "share_of_Rashba's_pattern_in_the_valence_edge's_spins_in_r²SCAN_in_%": 0, "share_of_the_valence_edge's_spins_on_one_axis_in_r²SCAN_in_%": null, "overall_share_of_the_valence_edge's_spins_on_one_axis_in_r²SCAN_in_%": null, "split-off_energy_of_the_conduction_edge_in_r²SCAN_in_eV": null, "spin_splitting_at_the_conduction_edge_in_r²SCAN_in_meV": 0, "linear_coefficient_of_the_conduction_edge's_spin_splitting_in_r²SCAN_in_eV_Å": 0, "share_of_Rashba's_pattern_in_the_conduction_edge's_spins_in_r²SCAN_in_%": 0, "share_of_the_conduction_edge's_spins_on_one_axis_in_r²SCAN_in_%": null, "overall_share_of_the_conduction_edge's_spins_on_one_axis_in_r²SCAN_in_%": null, "valley_splitting_of_the_valence_edge_in_r²SCAN_in_meV": 0}, "notes_on_the_results": {"notes": ["Band gap with the coupling: 5.04 eV, direct, at Γ, against 5.04 eV without it.", "Without the coupling, neither edge is a threefold level that lies clear of the other bands, so no split-off energy is given."]}, "run_times": {"this_calculation": ["r²SCAN single point (48 atoms, 18 k-points): 41 s on 4 vCPUs (Intel Xeon).", "r²SCAN single point (48 atoms, 60 k-points): 14 s on 16 vCPUs (AMD EPYC).", "r²SCAN single point with band energies, 2 runs (48 atoms, 18 k-points): 10 s (bands at 4 k-points) and 29 s (bands at 48 k-points) on 16 vCPUs (AMD EPYC).", "r²SCAN+SOC single point with band energies (48 atoms, 18 k-points, with a search for the band edges over many further k-points): 35 s on 16 vCPUs (Intel Xeon).", "Together these used 26 vCPU-minutes."]}}